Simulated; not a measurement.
{"formula": "Y2(CO3)2(C2O4)·2H2O", "space_group": "Cmcm", "property": "orbital make-up of the electronic states", "method": {"name": "r²SCAN+rVV10, with Löwdin's projections of the states", "program": "our DFT code", "known_error": "In our tests on 61 crystals, our DFT code and VASP agreed within 0.05 eV on a centre and 1 point on a share nine times in ten, but another choice of orbitals often changes a share by 10 to 60% of itself, and typically moves a centre by 0.1 eV, or by 0.3 for an early metal's d and 0.7 for a metal's p."}, "notes": ["Our DFT code projects the states on free atoms' orbitals, made orthogonal by Löwdin's method, and our own script averages over energy, so counts and shares are approximate.", "A shell's centre is the mean energy of the middle 80% of its filled states, over all its element's atoms, and its marks are the means around their 10% and 90% points. Its count includes its share of the bonds, so a formally empty shell has one too.", "What a shell has below the lowest energy that is counted, as in the 2s bands of N, O and F, is left out, so its count can be short.", "Energies are from the valence-band top, and states are counted down to −12 eV. A shell may have gaps between its marks, so its centre is a mean and needn't be a level. Weight in a distant band can pull a mark far out, and the centre too.", "The shares of the highest filled and the lowest empty state are means over any states that are degenerate with them. Those within 0.3 eV can differ, since a flatter band nearby can outweigh that state.", "The rest of the states lies in shells that aren't named, such as most elements' outer s, or in no orbital, as between the atoms. Most metals' empty p shells aren't projected on, so their neighbours' counts and shares take in part of that weight.", "The d shell of Y is wide enough to take in part of the neighbours' states, so its weight in the filled states can be too high.", "The remaining notes are on the crystal's structure and ground state.", "The gap in r²SCAN+rVV10 is typically 20 to 30% too narrow, by our tests."], "values": {"filled_shells": {"Y 4d": {"electrons_per_atom": 1.1, "centre_eV": -3.45, "lower_mark_eV": -7.1, "upper_mark_eV": -0.7}, "H 1s": {"electrons_per_atom": 0.4, "centre_eV": -6.94, "lower_mark_eV": -8.1, "upper_mark_eV": -3.7}, "C 2p": {"electrons_per_atom": 1.6, "centre_eV": -5.72, "lower_mark_eV": -9.5, "upper_mark_eV": -3.4}, "O 2p": {"electrons_per_atom": 4.8, "centre_eV": -2.98, "lower_mark_eV": -7.0, "upper_mark_eV": -0.5}}, "shares_within_0.3_eV_of_the_valence_band_top_percent": {"O 2p": 93, "Y 4d": 4, "C 2p": 1, "the rest": 2}, "shares_within_0.3_eV_of_the_conduction_band_bottom_percent": {"C 2p": 47, "O 2p": 46, "Y 4d": 3, "the rest": 4}, "shares_of_the_highest_filled_state_percent": {"O 2p": 97, "Y 4d": 2, "the rest": 1}, "shares_of_the_lowest_empty_state_percent": {"O 2p": 46, "C 2p": 45, "Y 4d": 3, "the rest": 6}}, "structure": {"cell": {"a": 14.932, "b": 7.771, "c": 9.49}, "sites": [["Y", "8e", 0.2076, 0, 0], ["H", "16h", 0.1001, 0.3954, 0.0042], ["C", "8f", 0, 0.099, 0.0069], ["C", "8g", 0.2241, 0.807, 0.25], ["O", "8e", 0.3638, 0, 0], ["O", "8g", 0.1784, 0.9485, 0.25], ["O", "16h", 0.075, 0.171, 0.0118], ["O", "16h", 0.2468, 0.2548, 0.6309]], "relaxed_in": "r²SCAN+rVV10", "starting_structure": "a measured one from the Crystallography Open Database"}, "ground_state": {"method": "r²SCAN+rVV10", "program": "our DFT code", "energy_above_hull_meV_per_atom": 4, "magnetic_order": "none"}, "notes_on_the_results": {"notes": ["The remaining notes are on the crystal's structure and ground state.", "The crystal's relaxation began in space group C222_1 with 44 atoms in the primitive cell, and ended within 0.03 Å of the higher symmetry of space group Cmcm."]}, "run_times": {"this_property": ["Our DFT code, r²SCAN+rVV10 single point with density of states (44 atoms, 48 k-points, 384-point k-mesh for the density of states): 2.5 min on 16 vCPUs (AMD EPYC)."]}}